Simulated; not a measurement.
{"step": "MoO2Cl2* → MoOCl2* + O*", "face": "Mo₅Si₃(110)", "about": "Part of a network of reactions for the thermal atomic layer deposition of Mo5Si3 on itself. The slab was cut from the crystal at rev-vdW-DF2's lattice (a = 9.661, c = 4.905 Å), and is 6.8 Å thick, with its lowest 39% of atoms held and Si outermost. In rev-vdW-DF2 it had the lowest surface energy of 18 endings of 3 low-index faces that aren't polar, each in its smallest cell, at chemical potentials midway between those of the film's equilibria with its two neighbouring solids. In rev-vdW-DF2's tests of this slab with Cl, CO and an adatom, a finer k-mesh than the energies' moved an energy of adsorption by up to 0.01 eV (0.7%), a wider cell (where the site was the same) by 0.010 eV (0.5%), and more held layers by 0.11 eV (5.8%), where the percentages are of those energies' mean size.", "method": "Plane-wave PAW DFT in our DFT code. rev-vdW-DF2 made the structures and vibrations, from starts that learned potentials proposed, and r²SCAN+rVV10, optB88-vdW and RPBE are single points on those structures. optB88-vdW is close kin to rev-vdW-DF2, so their agreement shows little, and RPBE has no dispersion, so it binds large fragments too weakly. A star marks what is adsorbed. Each fragment is alone in its cell on a clean face, where a film that grows is crowded and rough. Energies are electronic, with no zero-point energy unless they say so. The slab is Mo30Si24, with its lowest 21 atoms held, in a cell of 1.01 nm² by 22.5 Å, with a dipole correction. Its k-mesh is 2×2 shifted for structures and 3×3 for energies, which are extrapolated from a Gaussian smearing of 0.2 eV. Each energy had a search for lower electronic states. rev-vdW-DF2's also tested for a magnet, and the other methods have spin only where it found one. Wavenumbers are with the slab held still, so by the reduced mass the stretch of a bond to one of its atoms is too low, by up to about half where that atom is much the lighter. Reactants and products are each at their lowest found, and apart, from runs that aren't among those timed here. For a metal complex that any cycle doses, a whole silane, H2, O2, O3 and N2O, that is only among the forms in which it lands from the gas. Free molecules and solids were relaxed in rev-vdW-DF2 too, in cells and meshes of their own, and each method has one cutoff for them and the slab. Atoms count as bonded within 1.22 times the sum of their covalent radii plus 0.1 Å, and hollows of different stacking aren't told apart.", "search": "The learned potential PET-MAD began 18 scans and 40 guesses with the bonds half made, and refined the lowest, which it also tried at 24 other places. Another learned potential climbed from 32 copies of the lowest tops. DFT tried 3 of the lowest paths, and a lower one may exist. Moves between sites and conformers are taken to be faster than the step. One calculator jumped between all these structures, which is the likely cause of any warning on its trajectory's energy.", "known_errors": ["Against 15 barriers of small molecules on Ru, Rh, Ir and NiAl, derived from measurements (three are those of functionals that match molecular beams, one of them RPBE), the mean absolute error was 0.41 eV (46% of the mean size) in rev-vdW-DF2, 0.50 (55%) in r²SCAN+rVV10, 0.35 (39%) in optB88-vdW and 0.16 (18%) in RPBE. On average rev-vdW-DF2 put the 7 from the gas 0.56 eV (77%) too low, the 5 splittings on the surface 0.29 eV (31%) too low and the 3 recombinations 0.28 eV (22%) too high. In rev-vdW-DF2, 29 differences between them of over 0.2 eV (0.87 on average) were 58% off, and 86% had the right sign. So rev-vdW-DF2 missed our pass mark (0.2 eV and 25%, with differences under 50% off and 85% right in sign). RPBE met it. Trends between faces are barely tested. No measured case had a halogen, a precursor or a large ligand, or was on Mo or a silicide.", "In all 26 whole reactions that were checked against tabulated enthalpies (of metal halides, carbonyls and RuO₄), all four methods put the way from the gaseous precursor to the film too far uphill, by a mean 1.6 to 1.9 eV a molecule (47% to 57% of the mean size). Their spread doesn't show this error, and how it's shared among the steps is unknown.", "A random 162 steps were searched again on PET-MAD alone, about three times as hard and from another seed. In rev-vdW-DF2 its top was over 0.1 eV lower (about 14% of a typical barrier) in 24, and that much higher in 11. Only 10 of the lower ones were converged saddles that lead to the products, and those were at most 0.5 eV lower.", "As a test of the program alone, VASP made r²SCAN+rVV10 single points on the same structures for 1099 steps of smaller fragments without spin. Its barriers differed from our DFT code's by a mean 0.004 eV (0.6% of their mean size), and by at most 0.03."], "outcome": "The top is a saddle that was converged on DFT's forces, with a negative curvature along its mode. DFT relaxations from its two sides gave the structures before and after it. Those could stop at 0.05 eV/Å, so either may be a shelf and no true minimum.", "top_above_the_reactants_eV": {"rev-vdW-DF2": 0.25, "r²SCAN+rVV10": 0.26, "optB88-vdW": 0.18, "RPBE": 0.02, "range": "0.24 eV, 135% of their mean size (0.08 eV without RPBE)"}, "top_above_the_free_molecule_eV": {"rev-vdW-DF2": -2.41, "r²SCAN+rVV10": -2.76, "optB88-vdW": -2.38, "RPBE": -0.68, "range": "2.08 eV, 101% of their mean size (0.38 eV without RPBE)", "signs": "agree"}, "reaction_energy_eV": {"rev-vdW-DF2": -1.0, "r²SCAN+rVV10": -1.06, "optB88-vdW": -1.01, "RPBE": -1.0, "range": "0.06 eV, 6% of their mean size (0.06 eV without RPBE)", "signs": "agree"}, "rates": {"about": "By transition-state theory, at kT/h over the highest in free energy of the top and the two sides, with no tunnelling, diffusion or count of equivalent paths. Where two fragments meet, a constant is per site, and is to be multiplied by both coverages. The adsorbate's atoms vibrate harmonically on a rigid slab, with imaginary modes and those under 50 cm⁻¹ raised to that, which understates the entropy of what is loosely bound.", "°C": [200, 300, 400], "forward": {"rev-vdW-DF2_zero_point_change_to_the_top_eV": -0.02, "rev-vdW-DF2_prefactor_over_the_top_at_300_°C_per_s": "7.6e+12", "log10_rate_constant_per_s": {"rev-vdW-DF2": [10.5, 10.9, 11.2], "r²SCAN+rVV10": [10.3, 10.8, 11.1], "optB88-vdW": [11.1, 11.5, 11.7], "RPBE": [12.9, 12.9, 12.9], "range": [2.6, 2.1, 1.8], "range_without_RPBE": [0.8, 0.7, 0.6]}}, "backward": {"rev-vdW-DF2_zero_point_change_to_the_top_eV": -0.02, "rev-vdW-DF2_prefactor_over_the_top_at_300_°C_per_s": "7.9e+12", "log10_rate_constant_per_s": {"rev-vdW-DF2": [-0.2, 2.1, 3.7], "r²SCAN+rVV10": [-1.1, 1.4, 3.1], "optB88-vdW": [0.3, 2.5, 4.1], "RPBE": [2.2, 4.1, 5.4], "range": [3.3, 2.7, 2.3], "range_without_RPBE": [1.4, 1.1, 1.0]}}, "from_the_gas": {"about": "Of an ideal gas that is trapped at every collision, and then either leaves or takes this step, on 15 sites a nm².", "collisions_per_site_and_s_at_10_Pa": [5700.0, 5200.0, 4800.0], "log10_chance_per_collision": {"rev-vdW-DF2": [0.0, 0.0, 0.0], "r²SCAN+rVV10": [0.0, 0.0, 0.0], "optB88-vdW": [0.0, 0.0, 0.0], "RPBE": [-0.1, -0.7, -1.4], "range": [0.1, 0.7, 1.4], "range_without_RPBE": [0.0, 0.0, 0.0]}}}, "in_rev-vdW-DF2": {"apart": {"MoO2Cl2*": "Mo to 3 Mo and 3 Si; Cl to 2 Mo (×2); O to 1 Si (×2)", "MoOCl2*": "Mo to 3 Mo and 3 Si; Cl to 2 Mo (×2); O to 1 Si", "O*": "O to 2 Mo and 1 Si"}, "along_the_path": {"before": {"eV_against_the_top_on_the_structures_mesh": -0.02, "parting_Mo1–O4_Å": 2.34, "bonded": "Mo to 2 Mo and 3 Si; Cl to 2 Mo; O to 2 Mo and 1 Si; O to 1 Si"}, "top": {"eV_against_the_top_on_the_structures_mesh": 0.0, "parting_Mo1–O4_Å": 2.71, "bonded": "Mo to 2 Mo and 3 Si; Cl to 2 Mo; O to 2 Mo and 1 Si; O to 1 Si"}, "after": {"eV_against_the_top_on_the_structures_mesh": -0.01, "parting_Mo1–O4_Å": 2.97, "bonded": "Mo to 2 Mo and 3 Si; Cl to 2 Mo; O to 2 Mo and 1 Si; O to 1 Si"}}, "at_the_top": {"bonds_to_the_slab_Å": {"Mo1–Si(s)": [2.38, 2.62, 2.74], "Mo1–Mo(s)": [2.9, 3.22], "Cl2–Mo(s)": [2.48, 2.5], "O4–Si(s)": [1.82], "O4–Mo(s)": [2.09, 2.11], "O5–Si(s)": [1.68]}, "own_bonds_Å": {"Mo1–Cl2": 2.63, "Mo1–Cl3": 2.3, "Mo1–O5": 1.93}, "bader_charge_e": -2.54, "bader_charges_e": {"Mo1": 1.06, "Cl2": -0.54, "Cl3": -0.47, "O4": -1.31, "O5": -1.28}, "work_function_eV": {"clean": 4.92, "with_it": 5.38}, "d_band_centre_of_the_bonded_atoms_when_clean_eV": -0.34, "largest_move_of_a_slab_atom_Å": 0.19, "wavenumbers_cm-1": "46 70 104 130 158 196 218 241 274 293 356 364 443 533 625", "structure_Å": "Mo1 0.00 0.00 1.15; Cl2 0.31 -2.61 1.19; Cl3 1.00 -0.38 3.19; O4 -2.53 0.19 0.19; O5 -0.46 1.83 1.53; Mo(s) 0.19 0.85 -1.95; Si(s) -1.45 -0.83 -0.87; Mo(s) 1.29 -1.64 -0.87; Si(s) 1.91 0.89 0.05; Si(s) 0.03 2.52 0.07; Mo(s) -0.58 -3.53 -0.97; Mo(s) -2.42 1.88 -1.06; Mo(s) -4.22 -0.21 -0.97"}}, "doubts": ["Some of these results are doubtful; see the notes after them."], "notes_on_the_results": {"doubts": ["On a rigid slab the saddle has no imaginary mode, so its lowest one is left out of the rates.", "On PET-MAD the molecule broke as it landed in 66 of 112 tries, so it probably also has a faster way to split than this one."]}, "run_times": ["a search for a fragment's poses with the learned potential PET-MAD (59 atoms): 683 s on 16 vCPUs (AMD EPYC).", "a search for a step's saddles with the learned potential PET-MAD (59 atoms): 1,172 s on 16 vCPUs (AMD EPYC).", "rev-vdW-DF2 search for a saddle and its ends in our DFT code, with the learned potential PET-MAD choosing the steps (59 atoms): 768 s on 16 vCPUs (Intel Xeon).", "rev-vdW-DF2 relaxation of a slab in our DFT code (54 atoms): 20 s on 16 vCPUs (AMD EPYC).", "rev-vdW-DF2 single point on a slab in our DFT code, with a search for lower electronic states, 3 runs (54 to 59 atoms): 14 to 253 s each on 16 vCPUs (AMD EPYC, Intel Xeon).", "r²SCAN+rVV10 single point on a slab in our DFT code, with a search for lower electronic states, 2 runs (54 to 59 atoms): 105 to 819 s each on 16 vCPUs (Intel Xeon).", "optB88-vdW single point on a slab in our DFT code, with a search for lower electronic states, 2 runs (54 to 59 atoms): 19 to 37 s each on 16 vCPUs (AMD EPYC).", "RPBE single point on a slab in our DFT code, with a search for lower electronic states, 2 runs (54 to 59 atoms): 16 to 51 s each on 16 vCPUs (AMD EPYC, Intel Xeon).", "searches for saddles and their ends with a learned potential, and not DFT (59 atoms): 39 s on one shared H100.", "rev-vdW-DF2 force constants of an adsorbate by finite differences in our DFT code (59 atoms): 453 s on 16 vCPUs (Intel Xeon)."]}